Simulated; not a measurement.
{"formula": "SrInGa", "space_group": "C2/m", "property": "orbital make-up of the electronic states", "method": {"name": "r²SCAN, with Löwdin's projections of the states", "program": "our DFT code", "known_error": "In our tests on 61 crystals, our DFT code and VASP agreed within 0.05 eV on a centre and 1 point on a share nine times in ten, but another choice of orbitals often changes a share by 10 to 60% of itself, and typically moves a centre by 0.1 eV, or by 0.3 for an early metal's d and 0.7 for a metal's p."}, "notes": ["Our DFT code projects the states on free atoms' orbitals, made orthogonal by Löwdin's method, and our own script averages over energy, so counts and shares are approximate.", "A shell's centre is the mean energy of the middle 80% of its filled states, over all its element's atoms, and its marks are the means around their 10% and 90% points. Its count includes its share of the bonds, so a formally empty shell has one too.", "Energies are from the Fermi level, and states are counted down to −17 eV. A shell may have gaps between its marks, so its centre is a mean and needn't be a level. Weight in a distant band can pull a mark far out, and the centre too.", "Densities of states are of both spins, and are converged to about 5%, except beside narrow peaks and in dips. Those at the Fermi level are averaged over about 0.1 eV, so beside a steep edge they take in its tail.", "The rest of the states lies in shells that aren't named, such as most elements' outer s, or in no orbital, as between the atoms. Most metals' empty p shells aren't projected on, so their neighbours' counts and shares take in part of that weight.", "The empty d shell of Sr is projected on for the shares, and not for the counts.", "The d shell of Sr is wide enough to take in part of the neighbours' states, so its weight at the Fermi level can be too high.", "These states are calculated without spin–orbit coupling, which would split In 5p."], "structure": {"cell": {"a": 11.446, "b": 4.885, "c": 7.968, "beta": 134.16}, "sites": [["Sr", "4i", 0.0478, 0, 0.2992], ["In", "4i", 0.3309, 0, 0.9021], ["Ga", "4i", 0.349, 0, 0.29]], "relaxed_in": "r²SCAN", "starting_structure": "a calculated one from the Alexandria database"}, "values": {"filled_shells": {"In 5s": {"electrons_per_atom": 1.2, "centre_eV": -5.99, "lower_mark_eV": -8.5, "upper_mark_eV": -2.6}, "In 5p": {"electrons_per_atom": 2.4, "centre_eV": -2.73, "lower_mark_eV": -6.9, "upper_mark_eV": -0.8}, "Ga 4s": {"electrons_per_atom": 1.2, "centre_eV": -6.61, "lower_mark_eV": -8.7, "upper_mark_eV": -3.1}, "Ga 4p": {"electrons_per_atom": 2.5, "centre_eV": -2.66, "lower_mark_eV": -6.6, "upper_mark_eV": -0.8}}, "states_at_the_fermi_level_per_eV_per_atom": 0.24, "mean_states_per_eV_per_atom_in_ranges_from_the_fermi_level": {"−1.5 to 0 eV": 0.36, "−0.3 to 0 eV": 0.19, "0 to 0.3 eV": 0.33, "0 to 1.5 eV": 0.55}, "shares_at_the_fermi_level_percent": {"Sr 4d": 31, "Ga 4p": 24, "In 5p": 24, "Ga 4s": 7, "In 5s": 7, "the rest": 7}, "states_at_the_fermi_level_per_eV_per_atom_of_its_element": {"Sr 4d": 0.23, "In 5s": 0.049, "In 5p": 0.17, "Ga 4s": 0.049, "Ga 4p": 0.18}}, "ground_state": {"method": "r²SCAN", "program": "our DFT code", "energy_above_hull_meV_per_atom": 55, "magnetic_order": "none"}, "notes_on_the_results": {"notes": ["Within 1.5 eV of the Fermi level the density of states, per eV and atom and averaged over about 0.1 eV, is highest (0.69) at the upper end of that range. Within 1.5 eV of the Fermi level it is lowest (0.18) at −0.20 eV."]}, "run_times": {"this_property": ["Our DFT code, r²SCAN single point with density of states, 2 runs (6 atoms, 9×9×9 k-mesh, 16×16×16 k-mesh for the density of states): 49 to 53 s each on 16 vCPUs (AMD EPYC).", "Of these, the runs added for the analysis of the shells (methods run: r²SCAN) used 14 vCPU-minutes.", "Of these, the runs added for the analysis of the Fermi level (methods run: r²SCAN) used 13 vCPU-minutes.", "A calculation may also rest on runs that weren't added for it."]}}